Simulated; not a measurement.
{"formula": "InSn3", "space_group": "Immm", "property": "orbital make-up of the electronic states", "method": {"name": "r²SCAN, with Löwdin's projections of the states", "program": "our DFT code", "known_error": "In our tests on 61 crystals, our DFT code and VASP agreed within 0.05 eV on a centre and 1 point on a share nine times in ten, but another choice of orbitals often changes a share by 10 to 60% of itself, and typically moves a centre by 0.1 eV, or by 0.3 for an early metal's d and 0.7 for a metal's p."}, "notes": ["Our DFT code projects the states on free atoms' orbitals, made orthogonal by Löwdin's method, and our own script averages over energy, so counts and shares are approximate.", "A shell's centre is the mean energy of the middle 80% of its filled states, over all its element's atoms, and its marks are the means around their 10% and 90% points. Its count includes its share of the bonds, so a formally empty shell has one too.", "Energies are from the Fermi level, and states are counted down to −17 eV. A shell may have gaps between its marks, so its centre is a mean and needn't be a level. Weight in a distant band can pull a mark far out, and the centre too.", "Densities of states are of both spins, and are converged to about 5%, except beside narrow peaks and in dips. Those at the Fermi level are averaged over about 0.1 eV, so beside a steep edge they take in its tail.", "The rest of the states lies in shells that aren't named, such as most elements' outer s, or in no orbital, as between the atoms.", "These states are calculated without spin–orbit coupling, which would split In 5p and Sn 5p.", "The remaining notes are on the crystal's structure and ground state.", "r²SCAN puts grey tin, the reference for Sn, about 0.1 eV per atom too far below white tin, the metal (against the real difference in Mehl et al., arXiv:2010.07168). So a metal's formation energy can be about 0.1 eV too high for each Sn atom, as our fit to measured intermetallics also finds, with a wide scatter. That changes its energy above the hull only where elemental Sn is a competing phase."], "structure": {"cell": {"a": 3.241, "b": 5.546, "c": 12.102}, "sites": [["In", "2a", 0, 0, 0], ["Sn", "2c", 0.5, 0.5, 0], ["Sn", "4i", 0, 0, 0.2503]], "relaxed_in": "r²SCAN", "starting_structure": "a calculated one from the Alexandria database"}, "values": {"filled_shells": {"In 5s": {"electrons_per_atom": 1.3, "centre_eV": -5.01, "lower_mark_eV": -8.7, "upper_mark_eV": -1.5}, "In 5p": {"electrons_per_atom": 1.8, "centre_eV": -3.73, "lower_mark_eV": -9.0, "upper_mark_eV": -0.6}, "Sn 5s": {"electrons_per_atom": 1.5, "centre_eV": -6.82, "lower_mark_eV": -10.0, "upper_mark_eV": -2.3}, "Sn 5p": {"electrons_per_atom": 2.4, "centre_eV": -3.09, "lower_mark_eV": -8.0, "upper_mark_eV": -0.6}}, "states_at_the_fermi_level_per_eV_per_atom": 0.41, "mean_states_per_eV_per_atom_in_ranges_from_the_fermi_level": {"−1.5 to 0 eV": 0.51, "−0.3 to 0 eV": 0.42, "0 to 0.3 eV": 0.44, "0 to 1.5 eV": 0.46}, "shares_at_the_fermi_level_percent": {"Sn 5p": 65, "In 5p": 16, "Sn 5s": 11, "In 5s": 6, "the rest": 2}, "states_at_the_fermi_level_per_eV_per_atom_of_its_element": {"In 5s": 0.095, "In 5p": 0.26, "Sn 5s": 0.062, "Sn 5p": 0.36}}, "ground_state": {"method": "r²SCAN", "program": "our DFT code", "energy_above_hull_meV_per_atom": 89, "magnetic_order": "none"}, "notes_on_the_results": {"notes": ["Within 1.5 eV of the Fermi level the density of states, per eV and atom and averaged over about 0.1 eV, is highest (0.58) at the lower end of that range. Within 1.5 eV of the Fermi level it is lowest (0.41) at −0.15 eV.", "The remaining notes are on the crystal's structure and ground state.", "The crystal's relaxation began in space group Imm2 with 4 atoms in the primitive cell, and ended within 0.03 Å of the higher symmetry of space group Immm."]}, "run_times": {"this_property": ["Our DFT code, r²SCAN single point with density of states (4 atoms, 11×11×11 k-mesh, 21×21×21 k-mesh for the density of states): 1.8 min on 16 vCPUs (Intel Xeon)."]}}